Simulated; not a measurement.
{"formula": "SrZrPd2Sb2", "space_group": "P-3m1", "property": "relaxed structure and formation energy", "method": {"name": "r²SCAN", "program": "dft", "known_error": "On compounds other than oxides and halides in our tests, it missed measured formation enthalpies by 0.06 eV per atom and volumes by 1.6% on average. Its competing phases and elements may have used any of our builds. Put on one zero, their energies agreed within 0.13 meV per atom in nine of ten, but about one magnetic run in fifty ended in another state."}, "notes": ["A learned potential took the relaxation's first steps, and DFT finished it. No distortion of lower symmetry was looked for, except any that an order of spins or orbitals brings, so the crystal may be unstable against one.", "The values with spin–orbit coupling rest on a further run, with no atom moved. All the others leave it out.", "The hull is built from a list of measured and predicted phases of these elements, in the same method. Most of those were relaxed by a learned potential and then loosely by DFT, which in a few left the potential's cell as it was.", "In our tests the cohesive energies of 22 transition metals missed by 0.4 eV per atom on average, and a compound carries its elements' errors in proportion.", "The states at the Fermi level are averaged over about 0.1 eV.", "Our list of phases has no other structure of this formula, so none was compared."], "caution": "Some of these results are doubtful; see the notes after them.", "structure": {"cell": {"a": 4.553, "c": 7.91}, "sites": [["Sr", "1a", 0, 0, 0], ["Zr", "1b", 0, 0, 0.5], ["Pd", "2d", "1/3", "2/3", 0.3523], ["Sb", "2d", "1/3", "2/3", 0.7318]], "relaxed_in": "r²SCAN", "before_relaxation": {"source": "a calculated one from the Alexandria database", "space_group": "P-3m1", "cell": {"a": 4.599, "c": 7.822}, "sites": [["Sr", "1a", 0, 0, 0], ["Zr", "1b", 0, 0, 0.5], ["Pd", "2d", "1/3", "2/3", 0.3454], ["Sb", "2d", "1/3", "2/3", 0.7298]]}}, "values": {"formation_energy_eV_per_atom": -0.937, "energy_above_hull_meV_per_atom": 8, "cohesive_energy_eV_per_atom": 4.4, "band_gap_eV": 0.0, "states_at_fermi_level_per_eV_per_atom": 0.48, "unenhanced_sommerfeld_coefficient_mJ_per_K2_per_mol_of_atoms": 1.13, "density_g_per_cm3": 7.43, "volume_Å3_per_atom": 23.66, "magnetic_order": "none", "formation_energy_with_spin_orbit_eV_per_atom": -0.934, "band_gap_with_spin_orbit_eV": 0.0, "states_at_fermi_level_with_spin_orbit_per_eV_per_atom": 0.48, "dimensions_of_bonding": 3, "is_polar": false, "nearest_neighbours_Å": {"Pd–Sb": 2.71, "Zr–Pd": 2.88, "Sr–Sb": 3.38}, "neighbours": {"Sr": "6 Sb at 3.38 Å and 6 Pd at 3.83 Å", "Zr": "6 Pd at 2.88 Å and 6 Sb at 3.20 Å", "Pd": "4 Sb (3 at 2.71 and 1 at 3.00 Å), 3 Zr at 2.88 Å, 3 Pd at 3.52 Å and 3 Sr at 3.83 Å", "Sb": "4 Pd (3 at 2.71 and 1 at 3.00 Å), 3 Zr at 3.20 Å and 3 Sr at 3.38 Å"}, "shortest_distances_of_other_pairs_Å": {"Sr–Zr": 3.95}, "lowest_mixture_of_other_formulas": [{"formula": "Zr3Pd4Sb4", "space_group": "I-42m", "share_of_atoms": 0.513, "formation_energy_eV_per_atom": -0.832, "structure_is_from": "OQMD"}, {"formula": "SrPdSb", "space_group": "P-6m2", "share_of_atoms": 0.2, "formation_energy_eV_per_atom": -1.013, "structure_is_by_analogy": true}, {"formula": "Sr5Sb4", "space_group": "Cmce", "share_of_atoms": 0.18, "formation_energy_eV_per_atom": -1.251, "structure_is_by_analogy": true}, {"formula": "ZrPd3", "space_group": "P6_3/mmc", "share_of_atoms": 0.107, "formation_energy_eV_per_atom": -0.847, "structure_is_from": "the Materials Project"}], "energy_above_that_mixture_meV_per_atom": 8}, "notes_on_the_results": {"notes": ["In a separate calculation of its elastic constants at 0 K, a strain lowered the structure's energy, so it came out mechanically unstable. These values are for it undistorted.", "The formation energy is relative to fcc Sr (ferromagnetic in r²SCAN, unlike the real metal; the moments lower that metal by about 8 meV per Sr atom), ω-Zr (lower in r²SCAN than its usual form), fcc Pd (ferromagnetic in r²SCAN, unlike the real metal; the moments lower that metal by about 10 meV per Pd atom) and rhombohedral Sb.", "The relaxed crystal is itself among the listed phases, one from Alexandria.", "No lower state came from starting with parallel or opposed spins."]}, "run_times": {"relaxation_and_ground_state": ["The learned potential PET-MAD, first guess at the structure, which DFT may not use (6 atoms): 13 s on 4 vCPUs (AMD EPYC).", "r²SCAN single point, 7 runs: from 7 s (6 atoms, 288 k-points, light settings) to 24 s (12 atoms, 144 k-points, spin-polarised, light settings) on 4 vCPUs (AMD EPYC), summing to 88 s.", "r²SCAN single point, 2 runs (12 atoms, 144 k-points, spin-polarised, light settings): 11 to 12 s each on 16 vCPUs (AMD EPYC).", "r²SCAN relaxation (6 atoms, 320 k-points, 5 steps): 14 s on 4 vCPUs (AMD EPYC).", "r²SCAN single point with band energies (6 atoms, 375 k-points, bands at 202 k-points): 22 s on 4 vCPUs (AMD EPYC).", "r²SCAN single point with density of states (6 atoms, 196 k-points, 1,568-point k-mesh for the density of states): 12 s on 4 vCPUs (AMD EPYC).", "r²SCAN+SOC single point with density of states (6 atoms, 196 k-points, 1,568-point k-mesh for the density of states): 10 s on 16 vCPUs (AMD EPYC).", "Together these used 19 vCPU-minutes."]}}